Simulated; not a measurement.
{"formula": "C12H8CuN4O2", "space_group": "P2_1", "property": "Bader charges", "method": {"name": "r²SCAN+rVV10, with Bader's analysis of the density", "program": "our DFT code", "known_error": "In our tests on over 100 crystals, our DFT code's and VASP's mean charges of an element differed by 0.01 e in the median, and by about 0.3 e at most, in perchlorates, where our DFT code's match a calculation with all the electrons."}, "notes": ["Sites are numbered by element in the order of the structure's list, and are given only where an element's atoms differ by 0.05 e or more.", "A Bader charge is not an oxidation state: in a salt it's usually smaller, and in an alloy it also counts how the atoms share the space.", "Our own script averages the atoms' charges, and gives any maximum of the density on a bond between two like atoms of a non-metal or metalloid to those atoms.", "The remaining notes are on the crystal's structure and ground state.", "r²SCAN makes azides too stable beside N₂. So an azide can seem stable though the real one would release energy by giving off N₂.", "r²SCAN binds monovalent Cu in oxides too weakly against divalent Cu and the metal, by about 0.1 eV for each Cu atom in our test against measurement. So it makes Cu₂O unstable against CuO and Cu, though the real one is stable.", "Without a U, the gap in r²SCAN+rVV10 of a compound with moments on an open d shell can be several times too narrow.", "r²SCAN+rVV10 can choose the wrong magnetic order, or give one to a crystal that really has none."], "caution": "The crystal's structure or ground state is in some doubt; see the notes after the results.", "structure": {"cell": {"a": 8.358, "b": 6.27, "c": 11.516, "beta": 109.5}, "sites": [["Cu", "2a", 0.0126, -0.004, 0.0105], ["C", "2a", 0.1295, 0.2279, 0.8386], ["C", "2a", 0.1264, 0.0689, 0.6387], ["C", "2a", 0.1582, 0.081, 0.5281], ["C", "2a", 0.1721, 0.2364, 0.7229], ["C", "2a", 0.1688, 0.1762, 0.2772], ["C", "2a", 0.2399, 0.2595, 0.5007], ["C", "2a", 0.2533, 0.4153, 0.6964], ["C", "2a", 0.2765, 0.2719, 0.3843], ["C", "2a", 0.2878, 0.4253, 0.587], ["C", "2a", 0.3381, 0.2721, 0.1645], ["C", "2a", 0.4189, 0.3783, 0.3754], ["C", "2a", 0.4499, 0.3784, 0.2645], ["O", "2a", 0.1029, 0.047, 0.8763], ["O", "2a", 0.1222, 0.4053, 0.8886], ["N", "2a", 0.1531, 0.7319, 0.0542], ["N", "2a", 0.1982, 0.1757, 0.1703], ["N", "2a", 0.2894, 0.7326, 0.0388], ["N", "2a", 0.4207, 0.7326, 0.0283], ["H", "2a", 0.0664, 0.9292, 0.6611], ["H", "2a", 0.0519, 0.0996, 0.2759], ["H", "2a", 0.1224, 0.9485, 0.464], ["H", "2a", 0.2891, 0.5447, 0.7625], ["H", "2a", 0.3495, 0.5657, 0.5671], ["H", "2a", 0.3604, 0.2656, 0.0771], ["H", "2a", 0.4403, 0.9579, 0.7452], ["H", "2a", 0.5069, 0.4557, 0.4556]], "relaxed_in": "r²SCAN+rVV10", "starting_structure": "a measured one from the Crystallography Open Database"}, "values": {"mean_charges_e": {"Cu": 1.18, "C": 0.21, "O": -1.22, "N": -0.48, "H": 0.08}, "charges_of_unlike_sites_e": {"C1": 1.71, "C2": -0.03, "C3": -0.04, "C4": -0.03, "C5": 0.56, "C6": -0.02, "C7": -0.03, "C8": -0.02, "C9": -0.04, "C10": 0.54, "C11": -0.05, "C12": -0.02, "N1": -0.4, "N2": -1.33, "N3": -0.19, "N4": 0.01, "H1": 0.08, "H2": 0.09, "H3": 0.06, "H4": 0.09, "H5": 0.05, "H6": 0.12, "H7": 0.09, "H8": 0.06}, "mean_basin_volumes_Å3": {"Cu": 9.8, "C": 10.3, "O": 14.8, "N": 14.2, "H": 6.3}}, "ground_state": {"method": "r²SCAN+rVV10", "program": "our DFT code", "energy_above_hull_meV_per_atom": 289, "magnetic_order": "ferromagnetic", "kind_of_order_is_decided_in_this_method": false}, "notes_on_the_results": {"notes": ["The basins leave out 5% of the cell, where the density is under 0.001 electrons per bohr³.", "The remaining notes are on the crystal's structure and ground state.", "Its volume ends 5% smaller than in the measured structure from which it began. The calculation leaves out thermal and zero-point expansion.", "The magnetic order is undecided, since the lowest states are too close to rank with confidence.", "The gap depends on the order: in r²SCAN+rVV10 and on the same k-points, another state, with opposed spins and no net moment, has a gap that is 0.09 eV wider."]}, "run_times": {"this_property": ["Our DFT code, r²SCAN+rVV10 single point with Bader charges (54 atoms, 72 k-points, spin-polarised): 2.1 min on 16 vCPUs (AMD EPYC)."]}}